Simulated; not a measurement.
{"material": "Cu(001) on MgSiN₂(010) (β-NaFeO₂ structure)", "family": "metal films on covalent crystals", "design": {"metal": "Cu(001)", "substrate": "MgSiN2(010)"}, "interface": "Cu(001) on MgSiN₂(010) (β-NaFeO₂ structure)", "metal_structure": "fcc", "model": "A clean film on a clean face, at 0 K. It is strained to a common cell with at least six of its atoms to a layer, and never to a smaller one or a multiple of that, even where the two lattices match, so it usually meets the face at many different sites. The work of adhesion is the work to part them, or twice the metal's surface energy if that is less. The contact angle follows from it by the Young–Dupré equation.", "method": "r²SCAN+rVV10 with PAW at 450 eV, in the DFT code. The learned potential PET-MAD searched for the face's reconstruction and the film's placing, and DFT relaxed the lowest that it found, with the ceramic's lower half held and the film's outer layers rigid. There is no dipole correction. Each material's crystal and surface energy, and an insulator's band edges, were calculated once beforehand, and aren't among this design's timed runs.", "check_against_measurements": {"summary": "This method failed its check. The work of adhesion was compared with published wetting, mostly read at second hand. Nearly all is of liquid drops, whose works were divided by 0.78, the median ratio of the liquids' measured tensions to the calculated surface energies. On 27 pairs, changes were 0.65 J/m² off, where 0.45 was allowed and predicting none gives 0.61, and the values were 0.7 J/m² too high on average, perhaps because the measured faces were oxidised. Changes of metal on one crystal were 0.44 off, against 0.70, and changes of crystal 0.92, against 0.36. The angle was not scored, and the height and the barrier are unchecked. Only six of the listed crystals were compared, and no film of Sb, Bi or a compound.", "properties": {}}, "known_limit": "The work to part is the strained film's, while the metal's surface energy is the unstrained one. The contact angle, the cap on the work of adhesion and any interface energy therefore mix the two, and may be biased where the strain changes the film's area by over 5%, as it does in this cell. The size of that bias wasn't calculated.", "caution": "Some of these results are doubtful; see the notes after them.", "work_of_adhesion_J_per_m2": 1.67, "work_to_part_J_per_m2": 1.67, "work_to_part_before_sides_relax_J_per_m2": 2.48, "work_to_part_by_PET_MAD_J_per_m2": 1.29, "given_back_as_sides_relax_J_per_m2": {"film": 0.28, "ceramic": 0.54}, "contact_angle_degrees": 100, "metal_surface_energy_J_per_m2": 2.02, "ceramic_surface_energy_mean_of_both_faces_J_per_m2": 2.35, "first_layer_above_highest_ceramic_atom_angstrom": 1.84, "first_layer_to_nearest_ceramic_atom": {"Cu–N": {"least_angstrom": 1.99, "mean_angstrom": 2.47, "film_atoms": 9, "film_atoms_near_the_least": 5, "near_means_within_angstrom": 0.35}, "Cu–Si": {"least_angstrom": 2.38, "mean_angstrom": 2.88, "film_atoms": 9, "film_atoms_near_the_least": 3, "near_means_within_angstrom": 0.35}, "Cu–Mg": {"least_angstrom": 2.5, "mean_angstrom": 2.93, "film_atoms": 9, "film_atoms_near_the_least": 6, "near_means_within_angstrom": 0.35}}, "in_the_top_angstrom_of_a_cell_of_the_bare_face": "2 N, 1 Mg and 1 Si", "area_angstrom2": 52.4, "film_principal_strains": [-0.0146, -0.0679], "angle_as_laid_between_film_shortest_in_plane_bond_and_face_shortest_repeat_degrees": 46.6, "k_mesh": [4, 4, 1], "electron_barrier_with_HSE06_edges_eV": 2.96, "ceramic_HSE06_gap_on_its_mesh_eV": 5.58, "barrier_range_over_the_middle_atoms_eV": 0.22, "barrier_definition": "The bulk's HSE06 conduction edge, lined up on the electrostatic potential at the slab's middle atoms, less the slab's r²SCAN+rVV10 Fermi level. The range is the span of those atoms' line-ups. That span is between single sites of a thin, relaxed slab, and isn't the mean's error. In 173 test designs the innermost atoms alone moved the mean by at most about 0.25 eV.", "bulk_HSE06_and_r2SCAN_edges_seconds_on_16_CPUs": 57, "crystals": ["MgSiN₂ is indexed in Pna21, with a = 5.263 Å, b = 6.444 Å, c = 4.979 Å, as DFT relaxed it. It started from the Materials Project's entry mp-3677, which PET-MAD relaxed first."], "structure_relaxed_by_PET_MAD": {"cell_angstrom": [[4.979, 5.263, 0.0], [-4.979, 5.263, 0.0], [0.0, 0.0, 30.259]], "elements": ["N", "N", "Si", "Si", "Mg", "Mg", "N", "N", "N", "N", "Mg", "Mg", "Si", "Si", "N", "N", "N", "N", "Si", "Si", "Mg", "Mg", "N", "N", "N", "N", "Mg", "Mg", "Si", "Si", "N", "N", "N", "N", "Si", "Si", "Mg", "Mg", "N", "N", "N", "N", "Mg", "Mg", "Si", "Si", "N", "N", "N", "N", "Si", "Si", "Mg", "Mg", "N", "N", "N", "N", "Mg", "Mg", "Si", "Si", "N", "N", "Cu", "Cu", "Cu", "Cu", "Cu", "Cu", "Cu", "Cu", "Cu", "Cu", "Cu", "Cu", "Cu", "Cu", "Cu", "Cu", "Cu", "Cu", "Cu", "Cu", "Cu", "Cu", "Cu", "Cu", "Cu", "Cu", "Cu", "Cu", "Cu", "Cu", "Cu", "Cu", "Cu", "Cu", "Cu", "Cu"], "positions_angstrom": [[2.018, 3.154, 5.5], [-2.961, 3.154, 5.5], [2.571, 4.611, 5.992], [-2.408, 4.611, 5.992], [-0.007, 8.346, 5.652], [-0.007, 3.083, 5.652], [4.196, 4.98, 5.897], [-0.783, 4.98, 5.897], [-3.268, 5.535, 7.119], [1.711, 5.535, 7.119], [-2.54, 7.409, 7.232], [2.439, 7.409, 7.232], [-0.022, 0.374, 7.292], [-0.022, 5.637, 7.292], [-0.446, 7.321, 7.475], [-0.446, 2.058, 7.475], [-0.446, 9.952, 8.716], [-0.446, 4.689, 8.716], [0.003, 2.996, 8.892], [0.003, 8.259, 8.892], [2.423, 4.809, 8.953], [-2.556, 4.809, 8.953], [1.733, 2.875, 9.087], [1.733, 8.138, 9.087], [-0.759, 7.638, 10.322], [-0.759, 2.374, 10.322], [-0.06, 5.708, 10.502], [-0.06, 0.445, 10.502], [-2.489, 7.524, 10.52], [2.49, 7.524, 10.52], [-2.935, 5.836, 10.713], [2.043, 5.836, 10.713], [2.05, 3.206, 11.936], [-2.934, 3.207, 11.934], [2.489, 4.895, 12.129], [-2.489, 4.896, 12.129], [-0.072, 8.336, 12.146], [-0.059, 3.075, 12.14], [4.217, 5.017, 12.317], [-0.76, 5.006, 12.33], [-3.249, 5.519, 13.557], [1.731, 5.513, 13.563], [-2.566, 7.459, 13.743], [2.437, 7.446, 13.71], [0.002, 0.368, 13.741], [0.003, 5.624, 13.756], [-0.456, 7.309, 13.956], [-0.426, 2.062, 13.958], [-0.472, 9.939, 15.132], [-0.435, 4.678, 15.175], [0.012, 3.003, 15.377], [-0.01, 8.271, 15.345], [2.406, 4.818, 15.409], [-2.522, 4.806, 15.364], [1.73, 2.904, 15.615], [1.722, 8.172, 15.538], [-0.754, 7.669, 16.794], [-0.774, 2.319, 16.771], [-0.12, 5.665, 16.994], [-0.043, 0.357, 16.888], [-2.463, 7.441, 16.971], [2.5, 7.436, 16.869], [-2.899, 5.785, 17.117], [1.984, 5.836, 17.163], [-0.305, 12.676, 18.829], [1.365, 10.778, 18.963], [-2.075, 14.256, 18.827], [-2.074, 10.346, 18.786], [-0.385, 8.588, 18.668], [-3.591, 12.234, 18.952], [2.09, 13.303, 19.278], [3.746, 11.506, 19.418], [0.409, 15.034, 19.409], [0.378, 13.213, 21.1], [2.024, 11.488, 21.165], [3.647, 9.688, 21.107], [-1.998, 12.412, 20.794], [-0.401, 10.623, 20.623], [1.239, 8.858, 20.693], [-2.816, 9.897, 21.107], [-1.168, 8.157, 21.054], [0.478, 6.378, 21.13], [0.415, 11.559, 22.979], [2.075, 9.805, 22.979], [-1.244, 13.313, 22.979], [-1.244, 9.805, 22.979], [0.415, 8.05, 22.979], [-2.904, 11.559, 22.979], [2.075, 13.313, 22.979], [3.734, 11.559, 22.979], [0.415, 15.068, 22.979], [0.415, 13.314, 24.759], [2.075, 11.559, 24.759], [3.734, 9.805, 24.759], [-1.244, 11.559, 24.759], [0.415, 9.805, 24.759], [2.075, 8.05, 24.759], [-2.904, 9.805, 24.759], [-1.244, 8.05, 24.759], [0.415, 6.296, 24.759]]}, "structure_relaxed_by_DFT": {"cell_angstrom": [[4.979, 5.263, 0.0], [-4.979, 5.263, 0.0], [0.0, 0.0, 30.259]], "elements": ["N", "N", "Si", "Si", "Mg", "Mg", "N", "N", "N", "N", "Mg", "Mg", "Si", "Si", "N", "N", "N", "N", "Si", "Si", "Mg", "Mg", "N", "N", "N", "N", "Mg", "Mg", "Si", "Si", "N", "N", "N", "N", "Si", "Si", "Mg", "Mg", "N", "N", "N", "N", "Mg", "Mg", "Si", "Si", "N", "N", "N", "N", "Si", "Si", "Mg", "Mg", "N", "N", "N", "N", "Mg", "Mg", "Si", "Si", "N", "N", "Cu", "Cu", "Cu", "Cu", "Cu", "Cu", "Cu", "Cu", "Cu", "Cu", "Cu", "Cu", "Cu", "Cu", "Cu", "Cu", "Cu", "Cu", "Cu", "Cu", "Cu", "Cu", "Cu", "Cu", "Cu", "Cu", "Cu", "Cu", "Cu", "Cu", "Cu", "Cu", "Cu", "Cu", "Cu", "Cu"], "positions_angstrom": [[2.018, 3.154, 5.5], [-2.961, 3.154, 5.5], [2.571, 4.611, 5.992], [-2.408, 4.611, 5.992], [-0.007, 8.346, 5.652], [-0.007, 3.083, 5.652], [4.196, 4.98, 5.897], [-0.783, 4.98, 5.897], [-3.268, 5.535, 7.119], [1.711, 5.535, 7.119], [-2.54, 7.409, 7.232], [2.439, 7.409, 7.232], [-0.022, 0.374, 7.292], [-0.022, 5.637, 7.292], [-0.446, 7.321, 7.475], [-0.446, 2.058, 7.475], [-0.446, 9.952, 8.716], [-0.446, 4.689, 8.716], [0.003, 2.996, 8.892], [0.003, 8.259, 8.892], [2.423, 4.809, 8.953], [-2.556, 4.809, 8.953], [1.733, 2.875, 9.087], [1.733, 8.138, 9.087], [-0.759, 7.638, 10.322], [-0.759, 2.374, 10.322], [-0.06, 5.708, 10.502], [-0.06, 0.445, 10.502], [-2.489, 7.524, 10.52], [2.49, 7.524, 10.52], [-2.935, 5.836, 10.713], [2.043, 5.836, 10.713], [2.049, 3.205, 11.938], [-2.936, 3.205, 11.934], [2.491, 4.895, 12.128], [-2.487, 4.895, 12.127], [-0.068, 8.336, 12.14], [-0.054, 3.076, 12.134], [4.22, 5.015, 12.309], [-0.757, 5.004, 12.323], [-3.247, 5.524, 13.549], [1.734, 5.518, 13.557], [-2.56, 7.461, 13.748], [2.443, 7.448, 13.717], [0.003, 0.371, 13.73], [0.004, 5.626, 13.748], [-0.455, 7.308, 13.945], [-0.424, 2.065, 13.943], [-0.481, 9.938, 15.109], [-0.442, 4.681, 15.162], [0.016, 3.004, 15.365], [-0.008, 8.273, 15.337], [2.407, 4.822, 15.402], [-2.525, 4.81, 15.354], [1.732, 2.918, 15.596], [1.723, 8.182, 15.522], [-0.759, 7.677, 16.778], [-0.767, 2.308, 16.745], [-0.118, 5.668, 16.981], [-0.061, 0.349, 16.867], [-2.478, 7.455, 16.974], [2.497, 7.473, 16.886], [-2.934, 5.802, 17.067], [1.989, 5.855, 17.136], [-0.312, 12.708, 18.778], [1.367, 10.797, 18.915], [-2.113, 14.258, 18.807], [-2.097, 10.345, 18.732], [-0.401, 8.584, 18.647], [-3.626, 12.228, 18.934], [2.084, 13.304, 19.246], [3.738, 11.501, 19.382], [0.403, 15.044, 19.366], [0.377, 13.217, 21.054], [2.018, 11.483, 21.115], [3.644, 9.68, 21.053], [-2.001, 12.405, 20.743], [-0.406, 10.629, 20.58], [1.225, 8.861, 20.668], [-2.822, 9.896, 21.057], [-1.184, 8.146, 21.018], [0.464, 6.361, 21.09], [0.411, 11.551, 22.918], [2.07, 9.797, 22.918], [-1.249, 13.306, 22.918], [-1.249, 9.797, 22.918], [0.411, 8.042, 22.918], [-2.908, 11.551, 22.918], [2.07, 13.306, 22.918], [3.73, 11.551, 22.918], [0.411, 15.06, 22.918], [0.411, 13.306, 24.698], [2.07, 11.551, 24.698], [3.73, 9.797, 24.698], [-1.249, 11.551, 24.698], [0.411, 9.797, 24.698], [2.07, 8.042, 24.698], [-2.908, 9.797, 24.698], [-1.249, 8.042, 24.698], [0.411, 6.288, 24.698]]}, "notes_on_the_results": {"warnings": ["The first layer's atoms have moved sideways against one another by 0.6 Å in rms, so that layer has turned or rearranged under the rest of the film, and the results are for that structure. In PET-MAD this placing takes 1.29 J/m² to part, against a median of 1.29 for all 16.", "Relaxed from where they part, the two sides would give 1.79 J/m². The work to part is less, since a side lies lower when it's relaxed as it was first made."]}, "run_times": ["search of a film's placings with PET-MAD (100 atoms): 112 s on 16 vCPUs (AMD EPYC).", "r²SCAN+rVV10 relaxation of a slab, 5 runs (36 to 100 atoms): 95 to 408 s each on 16 vCPUs (AMD EPYC, Intel Xeon).", "r²SCAN+rVV10 levels of a slab (100 atoms): 75 s on 16 vCPUs (AMD EPYC)."]}